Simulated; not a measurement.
{"formula": "Mn2FeSe4", "space_group": "C2/m", "property": "electric field gradients and quadrupole couplings", "method": {"name": "r²SCAN", "program": "dft", "known_error": "In our tests on 74 crystals, none a known magnet or with a U, 83 quadrupole couplings lay typically 10% from the measured ones, but small ones can be far off, and in four salts with nearly degenerate d orbitals Fe's Mössbauer splittings were mostly 1.6 to 3 times too large."}, "notes": ["The gradients are for atoms at rest. Vzz is the tensor's principal value of largest size. A coupling is the size of eQVzz/h, for the isotope's tabulated quadrupole moment Q (Stone, IAEA, INDC(NDS)-0833, 2021). A site's number counts its element's sites in the structure's order.", "The gradients are those of the magnetic state, whose order, uneven filling of the orbitals or slight distortion can give a site a gradient or an asymmetry that the structure's symmetry forbids. Where it makes a site's atoms differ, the largest is given. An NQR line leaves out the hyperfine field of that order, which would split it.", "The remaining notes are on the crystal's structure and ground state.", "Without a U, r²SCAN can turn an insulating sulfide or selenide with moments into a metal, as r²SCAN did GaV₄S₈ in our tests, though most such metals had no gap in HSE06 either.", "r²SCAN can give a metal moments that are too large, or that the real one lacks, and can choose the wrong order."], "caution": "Some of these results are doubtful; see the notes after them.", "structure": {"cell": {"a": 13.262, "b": 3.683, "c": 6.431, "beta": 117.51}, "sites": [["Mn", "4i", 0.2625, 0, 0.2831], ["Fe", "2a", 0, 0, 0], ["Se", "4i", 0.1161, 0, 0.4424], ["Se", "4i", 0.3684, 0, 0.0273]], "relaxed_in": "r²SCAN", "starting_structure": "a calculated one from the Alexandria database"}, "values": {"sites": {"Mn": {"Vzz_1e21_V_per_m2": 0.34, "asymmetry": 0.76, "Vzz_axis": "along b", "isotope": "55Mn", "quadrupole_coupling_size_MHz": 2.72, "highest_NQR_line_MHz": 0.749}, "Fe": {"Vzz_1e21_V_per_m2": -3.83, "asymmetry": 0.73}, "Se1": {"Vzz_1e21_V_per_m2": 1.82, "asymmetry": 0.92}, "Se2": {"Vzz_1e21_V_per_m2": -4.0, "asymmetry": 0.89}}}, "ground_state": {"method": "r²SCAN", "program": "dft", "energy_above_hull_meV_per_atom": 36, "magnetic_order": "ferrimagnetic"}, "notes_on_the_results": {"notes": ["By Löwdin's projections, Mn's d orbitals hold 5.40 electrons, and dxy + dx²−y² − (dxz + dyz)/2 − dz² is −0.01, with z along the axis of Vzz. These counts move charge from anions to cations, so they compare only between sites with like neighbours, and to about 0.03 electron. A positive imbalance makes Vzz more positive, but uneven p orbitals, which aren't counted, often outweigh it.", "At Fe, Se1 and Se2, a coarser mesh of k-points may change the gradient by up to a quarter, or by 0.04 × 10²¹ V/m² where it is small.", "Where the asymmetry is near 1, Vzz's sign and axis say little.", "The remaining notes are on the crystal's structure and ground state.", "The crystal lies 36 meV per atom above another structure of this formula, one from our own calculations in space group Fd-3m."]}, "run_times": {"this_property": ["r²SCAN single point with electric field gradients, 2 runs (7 atoms, spin-polarised): 40 s (1,536 k-points) and 4.0 min (3,000 k-points) on 16 vCPUs.", "r²SCAN single point (7 atoms, 648 k-points, spin-polarised): 55 s on 16 vCPUs (Intel Xeon).", "Together these used 89 vCPU-minutes."]}}